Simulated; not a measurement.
{"formula": "K2ZrSi3O9", "space_group": "P6_3/m", "property": "point defect", "of": {"defect": "Al on Si's site"}, "method": {"name": "r²SCAN supercell at one k-point, searched from several starting structures in PBEsol, corrected for its size, and set against HSE06's band edges", "program": "VASP 6.6.1, with our DFT code for the band edges and the permittivity, and pydefect 0.10.1 for the correction", "known_error": "Twenty-four acceptors' levels were 0.26 eV from measured ones on average, and mostly too deep, and localised holes were up to 0.8 eV too deep; formation energies were 0.5 eV off for Schottky and Frenkel pairs, nearly all in halides, and a like calculation of neutral oxygen vacancies was 0.8 eV off."}, "notes": ["Charges from +1 to −1 were calculated, in a supercell of 90 atoms whose images lie 10.2 Å apart. There, at one mean-value k-point, away from Γ, VASP relaxed ten defect structures with PBEsol, and then, with r²SCAN, the best at each charge that the defect held. A relaxation stops, often at its first step in the second functional, once it is predicted to gain under 4 meV more in the first or 8 meV in the second, and that gain is counted. One that runs out of steps may have up to 50 meV left. The size correction (after Kumagai and Oba) uses a static permittivity of 8.8 to 9.4 by axis.", "The remaining notes are on the crystal's structure and ground state.", "The gap in r²SCAN is typically 20 to 30% too narrow, by our tests."], "caution": "Some of these results are doubtful; see the notes after them.", "structure": {"cell": {"a": 6.927, "c": 10.242}, "sites": [["K", "4f", "1/3", "2/3", 0.0547], ["Zr", "2b", 0, 0, 0], ["Si", "6h", 0.3859, 0.1241, 0.25], ["O", "6h", 0.4841, 0.3949, 0.25], ["O", "12i", 0.0161, 0.7611, 0.6167]], "relaxed_in": "r²SCAN", "starting_structure": "a measured one from the Crystallography Open Database"}, "values": {"host_band_gap_eV": 6.68, "stable_charges": [0, -1], "further_charges_may_be_stable": true, "transition_levels": [{"charges": "0/-1", "above_valence_band_eV": 1.89, "below_conduction_band_eV": 4.79, "kind": "hole localised at the defect"}], "formation_energy_with_fermi_level_at_valence_band_top_eV": {"0": 1.8, "-1": 3.69}, "formation_energy_with_fermi_level_in_mid_gap_eV": 0.35, "growth_for_these_energies": {"favours_the_defect": "most", "chemical_potentials_from_elements_at_0_K_eV": {"Al": -6.82, "Si": -7.09}, "in_equilibrium_with": ["O₂ gas at 1000 K and 1 bar", "solid K₂ZrSi₂O₇ from the Materials Project", "solid ZrSiO₄ from the Materials Project", "solid KAlSiO₄ from the Materials Project"]}, "unpaired_electrons": {"0": 1, "-1": 0}, "capture_of_a_carrier": {"charge_before": 0, "captures": "electron", "zero_phonon_line_eV": 4.79, "relaxation_energy_eV": 1.73, "mean_phonon_energy_meV": 61, "huang_rhys_factor": 28.2, "classical_barrier_to_nonradiative_capture_eV": 1.35, "emission_peak_if_radiative_eV": 3.05, "emission_width_at_300_K_eV": 0.84}}, "ground_state": {"method": "r²SCAN", "program": "our DFT code", "energy_above_hull_meV_per_atom": 0, "magnetic_order": "none"}, "notes_on_the_results": {"notes": ["Aligned by the mean electrostatic potential, HSE06's valence-band top lies 0.81 eV below r²SCAN's, and its conduction-band bottom 0.24 eV above r²SCAN's, whose gap is 5.63 eV with the supercell's settings. Unless it is said below, a deep level stays put while those edges move, so its depth changes by that edge's shift.", "At the level (0/−1) the hole is localised on a single O (one with 1 Al, 2 K and 1 Zr neighbours). Its energy is taken from the orbital that it empties, in the distorted cell with that orbital filled, since r²SCAN would spread it out, and moves with the valence-band top from r²SCAN to HSE06. It isn't known whether the defect can turn positive, since no starting structure put a second hole into the first one's distortion.", "At a charge of −1, it has 4 O at 1.72 to 1.76 Å, where Si had 4 O at 1.60 to 1.65 Å. At a charge of 0 the defect has the localised hole. 80% of its orbital is on one O, with 8% on another O nearby. The first O's bond to Al, of 1.72 Å, lengthens by 0.06 Å, its bond to Zr, of 1.99 Å, lengthens by 0.22 Å, and its 2 bonds to K, of 2.70 to 3.02 Å, lengthen by between 0.11 and 0.39 Å. The O moves 0.25 Å relative to those neighbours.", "At a charge of 0 the defect can capture an electron from the conduction-band bottom, which frees 4.79 eV. The atoms then move, by 3.8 amu^½ Å in mass-weighted distance, and give 1.73 eV to phonons, so the emission peaks at 3.05 eV. Of that relaxation, 0.46 eV is the correction for the cell's size, mostly for the ions' polarisation beyond it. The motion and its forces are only those within the cell. By the forces that set off that motion, the phonons' mean energy is 61 meV, and so the Huang–Rhys factor is 28. That makes the band 0.77 eV wide at half its height in the cold, and 0.84 eV at 300 K. The two states' parabolas cross 1.3 eV up, which is the classical barrier to capture without light. Any error in HSE06's gap passes into these energies. Stiff modes rule the phonons' mean energy, so the Huang–Rhys factor is a lower bound. The electron is taken from its band's edge, though by this method it first traps itself in this crystal, by 0.80 eV, which would lower the zero-phonon line by as much. In our tests in GaN, this method's emission peaks were 0.15 to 0.9 eV too low.", "By this method a hole also traps itself in the perfect crystal, by 0.95 eV, so no more than the rest of its depth binds it to the defect.", "O₂ is taken as no richer than at 1000 K and 1 bar, and all else is at 0 K. With the Fermi level less than 2.99 eV below the conduction-band bottom its energy is below zero, so it would form until it had pushed the Fermi level back.", "Only the nearest neighbours are listed, so longer bonds may be left out. HSE06 often makes so wide a gap too narrow, by a few tenths of an eV or, in the widest, by over 2 eV, so levels may lie further from one edge or both than is given, and one just inside the true gap may be missed. The edges' error also passes into the formation energies of charged states, and of those with a shallow or localised carrier."]}, "run_times": {"this_property": ["Our DFT code, r²SCAN single point (30 atoms, 48 k-points): 14 s on 4 vCPUs (Intel Xeon 6975P-C).", "Our DFT code, HSE06 single point with band energies (30 atoms, 18 k-points, bands at 1 k-point): 97 s on 16 vCPUs (Intel Xeon).", "Our DFT code, r²SCAN single point with band energies (30 atoms, 75 k-points, bands at 4 k-points): 9 s on 16 vCPUs (Intel Xeon).", "Our DFT code, r²SCAN DFPT Γ-point phonons, permittivity and Born charges with their ground state (30 atoms, 48 k-points, further k-points of its own for the field's response): 2.6 min on 16 vCPUs (Intel Xeon).", "pydefect, finite-size charge corrections, 15 runs: 2 to 6 s each on 4 vCPUs, summing to 48 s.", "Its runs, timed or not, include those on the perfect crystal, and any on an element, but not those behind its hull of competing phases."]}}